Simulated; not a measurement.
{"formula": "Li2S", "space_group": "Fm-3m", "property": "spin–orbit splittings at the band edges", "method": {"name": "r²SCAN with spin–orbit coupling", "program": "dft", "known_error": "In our tests on 11 semiconductors with no atom heavier than tellurium, r²SCAN's split-off energies were typically 5% under the measured ones (in Carrier and Wei, arXiv:cond-mat/0403409), while its gaps are usually too narrow, and its spin splittings have had only one test against measurement (Sakano et al., arXiv:1205.3005)."}, "notes": ["The bands, and so the gap, were made self-consistent with spin–orbit coupling, with no atom moved.", "The crystal has an inversion, which with time reversal keeps every level twofold, so no band's spins are split.", "The remaining notes are on the crystal's structure and ground state.", "The gap in r²SCAN is typically 20 to 30% too narrow, by our tests."], "structure": {"cell": {"a": 5.69}, "sites": [["Li", "8c", 0.25, 0.25, 0.25], ["S", "4a", 0, 0, 0]], "relaxed_in": "r²SCAN", "starting_structure": "a measured one from the Crystallography Open Database"}, "values": {"r²SCAN_gap_without_the_coupling_eV": 3.87, "r²SCAN_gap_with_the_coupling_eV": 3.85, "valence_top_at": "Γ", "conduction_bottom_at": "X", "valence_split_off_energy_eV": 0.082, "valence_spin_splitting_meV": 0, "valence_spin_splitting_coefficient_α_eV_Å": 0, "conduction_spin_splitting_meV": 0, "conduction_spin_splitting_coefficient_α_eV_Å": 0}, "ground_state": {"method": "r²SCAN", "program": "dft", "energy_above_hull_meV_per_atom": 0, "magnetic_order": "none"}, "notes_on_the_results": {"notes": ["Without the coupling, the valence edge at Γ is a threefold level. With it, the edge there is fourfold, counting spins, and a twofold level lies 82 meV lower, which is the split-off energy.", "Without the coupling, the conduction edge isn't a threefold level that lies clear of the other bands, so it gets no split-off energy."]}, "run_times": {"this_property": ["r²SCAN+SOC single point with band energies (3 atoms, 6×6×6 k-mesh, with a search for the band edges over many further k-points): 5 s on 4 vCPUs (AMD EPYC)."]}}